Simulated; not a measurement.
{"formula": "NiPd7Cu4", "space_group": "P-1", "property": "plasma frequency and Fermi velocity", "method": {"name": "r²SCAN", "program": "The DFT code and BoltzTraP2 26.3.1", "known_error": "In our tests on 28 metals, its plasma frequencies missed the measured ones by 13% in the median and were mostly too high, most of all in the magnets Fe and FeSn, at 1.7 and 2.6 times the measured."}, "notes": ["BoltzTraP2 interpolated the bands from 16101 irreducible k-points. The sums over the Fermi surface are at 300 K, without spin–orbit coupling. The plasma frequency is Drude's, unscreened. All electrons are taken to have one mean free path λ, which isn't calculated. Correlations that make electrons heavier are left out.", "These are the figures of the magnetic order that is given, and can change much with that order.", "The remaining notes are on the crystal's structure and ground state.", "r²SCAN can give a metal moments that are too large, or that the real one lacks, and can choose the wrong order."], "structure": {"cell": {"a": 4.678, "b": 5.329, "c": 7.082, "alpha": 76.74, "beta": 72.09, "gamma": 88.42}, "sites": [["Ni", "1a", 0, 0, 0], ["Pd", "1c", 0, 0.5, 0], ["Pd", "2i", 0.1625, 0.9208, 0.3347], ["Pd", "2i", 0.3273, 0.3324, 0.6633], ["Pd", "2i", 0.4884, 0.7522, 0.9973], ["Cu", "2i", 0.1678, 0.4166, 0.3337], ["Cu", "2i", 0.3373, 0.8318, 0.6633]], "relaxed_in": "r²SCAN", "starting_structure": "a calculated one from the Alexandria database"}, "values": {"plasma_frequency_eV": 4.03, "rms_fermi_velocity_1e5_m_per_s": 3.96, "resistivity_times_mean_free_path_1e-16_ohm_m2": 15.3, "lowest_plasma_frequency_eV": 3.48, "highest_plasma_frequency_eV": 4.63, "resistivity_times_mean_free_path_along_best_axis_1e-16_ohm_m2": 12.2, "resistivity_times_mean_free_path_along_worst_axis_1e-16_ohm_m2": 20.0, "spin_polarisation_of_current_percent": 40}, "ground_state": {"method": "r²SCAN", "program": "dft", "energy_above_hull_meV_per_atom": 34, "magnetic_order": "ferromagnetic"}, "notes_on_the_results": {"notes": ["The plasma frequency is 4.63 eV at 17° from [11−1], 3.89 at 23° from [1−1−1] and 3.48 at 14° from [101], with a root mean square of 4.03.", "The resistivity times λ is 12.2 × 10⁻¹⁶ Ω m² at 9° from [11−1], 15.6 at 20° from [1−10] and 20.0 at 14° from [111], with a harmonic mean of 15.3.", "The mean plasma frequency is 3.37 eV for the majority spin and 2.22 eV for the minority spin, which add in squares. In these sums the two spins have 0.15 and 0.39 states per eV and atom, with root-mean-square velocities of 6.36 and 2.55 × 10⁵ m/s. With one relaxation time, the current's spin polarisation is 40%, in favour of the majority spin."]}, "run_times": {"this_property": ["r²SCAN single point with band energies, 80 runs (12 atoms, 704 k-points, spin-polarised): from 59 s (bands at 328 k-points) to 5.5 min (bands at 322 k-points) on 16 vCPUs, summing to 3.0 h.", "BoltzTraP2, band interpolation and Boltzmann transport, 3 runs (12 atoms, 20 bands): from 14 s (242 irreducible k-points) to 31 s (1,924 irreducible k-points) on 4 vCPUs (AMD EPYC), summing to 60 s.", "BoltzTraP2, band interpolation and Boltzmann transport, 2 runs (12 atoms): 89 s (20 bands, 5,475 irreducible k-points) and 14 min (21 bands, 16,101 irreducible k-points) on 32 vCPUs.", "Together these used 56 vCPU-hours."]}}